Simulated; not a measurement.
{"formula": "YAsO3", "space_group": "P2_1/m", "property": "refractive index and optical absorption", "method": {"name": "r²SCAN by independent particles, moved to HSE06's gap, without excitons, local fields, phonons or spin–orbit coupling", "program": "dft", "known_error": "In our tests on 54 crystals with direct gaps over 1.2 eV, it missed the refractive index measured below the gap by 3% on average, while Abbe numbers were about a quarter too high, and absorption near the edge was often only half the measured."}, "notes": ["The onsets share the error of HSE06's gap. In our tests on 150 semiconductors to which it gave 1 to 4 eV, HSE06 missed the measured gap by 0.3 eV on average, and was up to about 1 eV too narrow in ionic ones.", "Coordinates of k are in the reciprocal axes of the conventional cell.", "The remaining notes are on the crystal's structure and ground state.", "The gap in r²SCAN is typically 20 to 30% too narrow, by our tests."], "caution": "The crystal's structure or ground state is in some doubt; see the notes after the results.", "values": {"refractive_index_at_long_wavelengths": 2.12, "electronic_permittivity": 4.48, "refractive_index_at_589_nm": 2.17, "refractive_index_at_589_nm_by_polarisation": {"at 6° from c": 2.14, "along b": 2.17, "nearly perpendicular to the bc plane": 2.21}, "birefringence_at_long_wavelengths": 0.064, "birefringence_at_589_nm": 0.073, "abbe_number": 27, "onset_of_direct_absorption_at_1_per_μm_eV": 3.92, "onset_above_band_gap_eV": 0.19, "onset_of_direct_absorption_at_10_per_μm_eV": 4.52, "direct_absorption_at_589_nm_per_μm": 0, "efficiency_of_an_ideal_solar_cell_0.5_μm_thick_by_direct_absorption_percent": 0.1}, "structure": {"cell": {"a": 4.275, "b": 5.182, "c": 5.86, "beta": 104.65}, "sites": [["Y", "2e", 0.1555, 0.25, 0.3032], ["As", "2e", 0.4148, 0.25, 0.861], ["O", "2e", 0.8343, 0.25, 0.8896], ["O", "4f", 0.2989, 0.5003, 0.652]], "relaxed_in": "r²SCAN", "starting_structure": "a guess, made by putting other elements into another crystal's structure, and relaxing or resizing it with learned potentials"}, "ground_state": {"method": "r²SCAN", "program": "dft", "energy_above_hull_meV_per_atom": 88, "magnetic_order": "none"}, "notes_on_the_results": {"notes": ["Every transition is moved up by 0.76 eV, which makes the least direct gap 3.88 eV, as in HSE06. The band gap in HSE06 is 3.73 eV, and without phonons nothing is absorbed between the two.", "The transition across r²SCAN's least direct gap, at a point near k = (0.5, 0.24, −0.5), is weak: its Kane energy 2|p|²/m is 0.59 eV, as a mean over polarisations. The first transition at that point whose mean Kane energy is 1 eV or more lies 1.56 eV higher.", "Some polarisation reaches 1 per μm at 3.88 eV, and at 5.18 eV all of them do, a spread of 1.30 eV. The first polarisation lies nearly perpendicular to the bc plane and the last at 5° from c, 88° apart.", "Up to 11 eV, the mean ε₂, smoothed by 0.1 eV, has peaks of 5.6 at 6.7 eV and 6.0 at 8.9 eV.", "The remaining notes are on the crystal's structure and ground state.", "Another structure of this formula, one from Alexandria in space group R3m, lies 10 meV per atom below the crystal."]}, "run_times": {"this_property": ["HSE06 single point with band energies (10 atoms, 40 k-points, bands at 6 k-points): 10 s on 16 vCPUs (Intel Xeon).", "r²SCAN single point with independent-particle optics (10 atoms, 144 k-points, 72-point k-mesh for the optics, 83 bands, k·p interpolation between the k-points): 20 s on 4 vCPUs (AMD EPYC).", "r²SCAN single point with independent-particle optics (10 atoms, 144 k-points, 1 k-point for the optics, 26 empty bands): 7 s on 4 vCPUs (AMD EPYC).", "Together these used 4.5 vCPU-minutes."]}}